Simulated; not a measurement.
{"formula": "ZnSiN2", "space_group": "Pna2_1", "property": "relaxed structure and ground state", "method": {"name": "BEEF-vdW", "program": "VASP 6.6.1", "in_general": "The crystal is relaxed with density functional theory in VASP, a plane-wave PAW code, using BEEF-vdW, a nonlocal van der Waals functional that was trained on molecules, solids and surfaces, with spin. DFT starts from a learned potential's guess (PET-MAD or PET-OMat) where that lies near the starting structure, and from the starting structure too where the guess goes far. A few collinear magnetic orders are tried wherever a moment survives, and the relaxation keeps the starting symmetry unless such an order lowers it. All this is at 0 K, for perfectly ordered crystals, without zero-point energy, spin–orbit coupling or a Hubbard U. VASP gives the energies, forces and stresses, and our own optimiser moves the atoms and the cell, with the stress corrected for the finite cutoff."}, "values": {"volume_Å3_per_atom": 10.59, "density_g_per_cm3": 4.76, "formation_energy_eV_per_atom": -0.73, "band_gap_eV": 3.27, "least_direct_gap_eV": 3.6, "magnetic_order": "none"}, "structure": {"cell": {"a": 5.283, "b": 6.322, "c": 5.074}, "sites": [["Zn", "4a", 0.084, 0.1245, 0], ["Si", "4a", 0.0717, 0.6251, 0.0009], ["N", "4a", 0.0541, 0.5975, 0.3452], ["N", "4a", 0.1093, 0.1533, 0.4069]], "relaxed_in": "BEEF-vdW", "starting_structure": "a calculated one from the Materials Project", "before_relaxation": {"space_group": "Pna2_1", "cell": {"a": 5.239, "b": 6.252, "c": 5.025}, "sites": [["Zn", "4a", 0.0835, 0.1244, 0], ["Si", "4a", 0.0727, 0.6251, 0.0006], ["N", "4a", 0.0557, 0.5985, 0.3462], ["N", "4a", 0.108, 0.1522, 0.4054]]}}, "notes_on_the_results": {"notes": ["Relaxed ZnSiN₂: space group Pna2_1, 16 atoms in the primitive cell, 10.59 Å³ per atom, 4.76 g/cm³", "Neighbours: Zn has 4 N at 2.06 to 2.09 Å [ZnN₄ tetrahedron, angles 105 to 117°]. Si has 4 N (1 at 1.75 and 3 at 1.76 Å) [SiN₄ tetrahedron]. N1 has 2 Si at 1.75 and 1.76 Å (123° apart) and 2 Zn at 2.06 and 2.07 Å. N2 has 2 Si at 1.76 Å (122° apart) and 2 Zn at 2.08 and 2.09 Å. The shortest Zn–Si distance is 3.02 Å, Si–Si 3.08 Å and Zn–Zn 3.08 Å.", "Formation energy: −0.730 eV per atom, from hcp Zn (space group P6_3/mmc), Si (space group Fd-3m) and N₂ molecules.", "Magnetism: no moments survive from a start with parallel spins.", "Band gap (BEEF-vdW): 3.27 eV, indirect, from the zone-boundary point k = (0, 0.5, 0.5) to Γ. The least direct gap is 3.60 eV, at Γ. Here k is in the reciprocal axes of the conventional cell."]}, "run_times": {"this_calculation": ["VASP, BEEF-vdW single point, 2 runs (16 atoms): 38 s (36 k-points, spin-polarised, light settings) and 57 s (120 k-points) on 32 vCPUs (AMD EPYC).", "The learned potential PET-OMat, finite-difference Hessian to precondition DFT's relaxation (16 atoms): 11 s on 4 vCPUs (AMD EPYC).", "VASP, BEEF-vdW relaxation (16 atoms, 36 k-points, 3 steps): 80 s on 32 vCPUs (AMD EPYC).", "VASP, BEEF-vdW single point with band energies (16 atoms, 72 k-points, bands at 109 k-points): 1.7 min on 32 vCPUs (AMD EPYC).", "Together these used 2.5 vCPU-hours."]}}